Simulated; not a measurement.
{"formula": "K2CdFeF6", "space_group": "I4/mmm", "property": "refractive index and optical absorption", "method": {"name": "r²SCAN+U by independent particles, moved to HSE06's gap, without excitons, local fields, phonons or spin–orbit coupling", "program": "our DFT code", "known_error": "We have no test on magnets, and in our tests on 54 other crystals with direct gaps over 1.2 eV, it missed the refractive index measured below the gap by 3% on average."}, "notes": ["In a magnet one shift for all transitions is crude, and those within an ion's own shell, which colour many such crystals, are missing.", "The onsets share the error of HSE06's gap. In our tests on 44 magnetic insulators of 3d metals, HSE06 missed the measured gap, mostly an edge of absorption, by 0.7 eV on average, and was usually too wide.", "The remaining notes are on the crystal's structure and ground state.", "In our tests on five chlorides and bromides, the gap in r²SCAN with a U was up to 1.5 eV too narrow. We have tested no fluoride, whose gap may be several eV too narrow.", "r²SCAN+U can choose the wrong magnetic order, or give one to a crystal that really has none."], "values": {"refractive_index_at_long_wavelengths": 1.49, "electronic_permittivity": 2.23, "refractive_index_at_589_nm": 1.51, "birefringence_at_long_wavelengths": 0.001, "birefringence_at_589_nm": 0.001, "abbe_number": null, "onset_of_direct_absorption_at_1_per_μm_eV": 5.28, "onset_above_band_gap_eV": 2.77, "onset_of_direct_absorption_at_10_per_μm_eV": 6.05, "direct_absorption_at_589_nm_per_μm": 0, "efficiency_of_an_ideal_solar_cell_0.5_μm_thick_by_direct_absorption_percent": 0.0}, "structure": {"cell": {"a": 6.048, "c": 8.409}, "sites": [["K", "4d", 0, 0.5, 0.25], ["Cd", "2a", 0, 0, 0], ["Fe", "2b", 0, 0, 0.5], ["F", "4e", 0, 0, 0.2628], ["F", "8h", 0.256, 0.256, 0]], "relaxed_in": "r²SCAN+U (U = 2.5 eV on Fe)", "starting_structure": "a calculated one from the Alexandria database"}, "ground_state": {"method": "r²SCAN+U", "program": "our DFT code", "energy_above_hull_meV_per_atom": 15, "magnetic_order": "antiferromagnetic"}, "repeats": [{"of": "an absorption spectrum", "report": ["Where the record gives no value, any figure that this repeat has for it isn't a value either.", "Optical spectrum by independent particles, in VASP with r²SCAN+U, on the structure that r²SCAN+U relaxed in our DFT code, without excitons, local fields, phonons or spin–orbit coupling. It takes from our DFT code what the highest bands add to ε₁. VASP's own direct gap at our DFT code's k-point is 1.49 eV, against 1.99 in our DFT code. VASP's spectrum is moved to the first run's gaps in HSE06, which weren't repeated here. VASP's usual k-meshes left some of the spectrum's values unsettled, so they are all from a denser run.", "It gives: Kane energy of the transition across the least direct gap, 0.00 eV; photon energy at which absorption reaches 1 per μm, 5.55 eV; height of the onset of absorption above the band gap, 3.04 eV; absorption coefficient at 589 nm, 0.00 per μm; spread of the onset of absorption between polarisations, 0.22 eV; refractive index at 589 nm, 1.49; birefringence at 589 nm, 0.001; electronic permittivity by independent particles, 2.20; long-wave birefringence by independent particles, 0.001; limiting solar efficiency of a film 500 nm thick, 0.0%."]}], "notes_on_the_results": {"notes": ["Every transition is moved up by 0.57 eV, which makes the least direct gap 2.56 eV, as in HSE06. The band gap in HSE06 is 2.51 eV, and without phonons nothing is absorbed between the two.", "The transition across r²SCAN+U's least direct gap is forbidden or nearly so: its Kane energy 2|p|²/m is under 0.01 eV. No transition at that point up to 3.0 eV higher has a mean Kane energy of 1 eV.", "Direct absorption that is under 1 per μm, but can still matter in a thick piece, begins at the least direct gap of 2.56 eV.", "Some polarisation reaches 1 per μm at 5.20 eV, and at 5.42 eV all of them do, a spread of 0.22 eV. By axis, it is first reached at 5.20 eV across c and 5.42 eV along c.", "Up to 10 eV, the mean ε₂, smoothed by 0.1 eV, has peaks of 0.72 at 6.2 eV and 1.4 at 8.8 eV.", "The mean index rises by 0.0086 from 656 to 486 nm, for an Abbe number of 58.9, which doesn't count, since the crystal absorbs at or near those wavelengths.", "Sunlight (AM1.5G) offers 6.0 mA/cm² above the band gap of 2.51 eV, of which a film 500 nm thick on a mirror, with no reflection at its front, absorbs 0.0. With only the radiative loss of a perfect absorber with that gap, a film's efficiency would be 0.0%."]}, "run_times": {"this_property": ["Our DFT code, HSE06 single point (20 atoms, 32 k-points, spin-polarised): 28 s on 16 vCPUs (Intel Xeon).", "Our DFT code, r²SCAN+U single point with independent-particle optics (20 atoms, 144 k-points, 36-point k-mesh for the optics, 170 bands, k·p interpolation between the k-points, spin-polarised): 33 s on 16 vCPUs (Intel Xeon).", "Our DFT code, r²SCAN+U single point with independent-particle optics (20 atoms, 144 k-points, 1 k-point for the optics, 40 empty bands, spin-polarised): 30 s on 16 vCPUs (Intel Xeon).", "Together these used 24 vCPU-minutes."]}}